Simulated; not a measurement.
{"formula": "Pd5Al3", "space_group": "Pbam", "property": "electron–phonon coupling and superconductivity", "method": {"name": "Harmonic phonons and their coupling to the electrons by linear response in r²SCAN, without spin–orbit coupling, and then the isotropic Eliashberg equations, with an assumed μ* of 0.13, the conventional value (arXiv:cond-mat/9604124), which we take at the phonons' root mean square energy", "program": "dft", "known_error": "In our tests on 39 superconductors it gave 0.3 to 5.5 times the measured transition temperature, and typically 1.3 times, on 20 its λ was typically 1.5 times the value inferred from experiment, and a few metals that hardly superconduct, or don't, got transitions of up to 12 K."}, "notes": ["The mesh of phonons stands for a supercell 13 Å wide. The electrons' smearing of 0.4 eV, with which the phonons were calculated, can hide a weak charge-density wave. For the sums over the Fermi surface, the phonons and their coupling were interpolated onto a much denser mesh.", "A transition temperature of zero means that none was found down to 0.1 K."], "caution": "The crystal's structure or ground state is in some doubt; see the notes after the results.", "values": {"electron_phonon_coupling_lambda": 0.27, "lambda_by_the_element_that_moves": {"Pd": 0.21, "Al": 0.06}, "three_lowest_branches_share_of_lambda_percent": 21, "most_strongly_coupled_share_of_the_zone_that_gives_half_of_lambda_percent": 38, "superconducting_temperature_K": 0.0, "superconducting_temperature_at_other_mu_star_K": {"0.10": 0, "0.16": 0}, "superconducting_temperature_anisotropic_K": 0.0, "sommerfeld_coefficient_with_phonon_enhancement_mJ_per_K2_per_mol_of_formula_units": 8.3, "states_of_both_spins_at_fermi_level_per_eV_per_atom": 0.35, "plasma_energy_eV": 3.8, "root_mean_square_fermi_speed_1e6_m_per_s": 0.48, "coupling_weighted_logarithmic_mean_phonon_energy_meV": 14, "coupling_weighted_root_mean_square_phonon_energy_meV": 19, "lambda_times_mean_square_phonon_energy_meV2": 95, "phonon_energy_below_which_half_of_lambda_lies_meV": 14, "highest_phonon_energy_meV": 43}, "structure": {"cell": {"a": 5.376, "b": 10.511, "c": 4.045}, "sites": [["Pd", "2a", 0, 0, 0], ["Pd", "4g", 0.0959, 0.2673, 0], ["Pd", "4h", 0.1869, 0.6061, 0.5], ["Al", "2c", 0, 0.5, 0], ["Al", "4h", 0.1641, 0.8581, 0.5]], "relaxed_in": "r²SCAN", "starting_structure": "a calculated one from the Materials Project"}, "ground_state": {"method": "r²SCAN", "program": "dft", "energy_above_hull_meV_per_atom": 0, "magnetic_order": "none"}, "notes_on_the_results": {"notes": ["With an eighth of the points on the mesh for the Fermi surface, λ comes out 2% higher. The full mesh's density of states is within 3% of the converged one. The phonons' own mesh wasn't refined. At q = (0, 0.5, 0), q = (0, 0.5, 0.5), q = (0.5, 0.5, 0) and q = (0.5, 0.5, 0.5) in the reciprocal axes of the cell that is given, where a distortion would double the primitive cell, the phonons are merely interpolated, so an instability there could be missed.", "The remaining notes are on the crystal's structure and ground state.", "Learned potentials relaxed some other structures of this formula and put them higher, and DFT didn't calculate them, so one may still be lower."]}, "run_times": {"this_property": ["r²SCAN single point (16 atoms, 48 k-points): 10 s on 4 vCPUs (AMD EPYC).", "r²SCAN single point (16 atoms, 378 k-points): 14 s on 16 vCPUs (AMD EPYC).", "r²SCAN relaxation (16 atoms, 180 k-points, 2 steps): 10 s on 16 vCPUs (AMD EPYC).", "r²SCAN DFPT electron–phonon coupling with its ground state, Boltzmann resistivity and Eliashberg equations (16 atoms, 216 k-points, 8-point q-mesh, 1,728-point fine k- and q-mesh): 94 min on 60 vCPUs (Intel Xeon).", "Together these used 94 vCPU-hours."]}}